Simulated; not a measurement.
{"formula": "ZnMnSe2", "space_group": "R3m", "property": "band gap", "method": {"name": "HSE06, without phonons or spin–orbit coupling", "program": "dft", "known_error": "In our tests on eight chalcogenides of divalent manganese, HSE06 missed the measured gap by 0.3 eV on average, and was about 1 eV too narrow in the one oxide."}, "notes": ["Whether the gap is direct is judged in the zone of the magnetic cell, which is 4 times as large as the crystal's primitive cell and folds its bands.", "The remaining notes are on the crystal's structure and ground state.", "r²SCAN can choose the wrong magnetic order, or give one to a crystal that really has none."], "caution": "The crystal's structure or ground state is in some doubt; see the notes after the results.", "structure": {"cell": {"a": 4.052, "c": 20.132}, "sites": [["Zn", "3a", 0, 0, 0], ["Mn", "3a", 0, 0, 0.4994], ["Se", "3a", 0, 0, 0.3732], ["Se", "3a", 0, 0, 0.8779]], "relaxed_in": "r²SCAN", "starting_structure": "a calculated one from the Materials Project"}, "values": {"band_gap_eV": 2.4, "gap_type": "indirect", "least_direct_gap_eV": 2.45}, "ground_state": {"method": "r²SCAN", "program": "dft", "energy_above_hull_meV_per_atom": 14, "band_gap_eV": 1.73, "magnetic_order": "antiferromagnetic"}, "notes_on_the_results": {"notes": ["The remaining notes are on the crystal's structure and ground state.", "A non-collinear magnetic order, of which none was calculated, is likely to be lower.", "In its magnetic order, a distortion shifts atoms by up to 0.02 Å, which is averaged out in the structure that is given."]}, "run_times": {"this_property": ["HSE06 single point with band energies (16 atoms, 3×3×3 k-mesh, bands at 5 k-points, spin-polarised): 87 s on 16 vCPUs (AMD EPYC)."]}}